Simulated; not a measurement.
{"formula": "Ca4Fe9O17", "space_group": "C2", "property": "surface energy and work function", "of": {"face": "(1 0 0)", "terminations": ["FeO, with 2 O at 0.18 Å, FeO at 0.36 Å and CaO at 0.81 Å beneath it as cut", "2 O, with Ca at 0.60 Å beneath it as cut"]}, "method": {"name": "r²SCAN on a slab", "program": "dft", "known_error": "In our r²SCAN tests on four faces of Fe and Ni, work functions were 0.25 to 1.0 eV too low, and Fe's mean surface energy matched measurement; other magnets' are untested."}, "notes": ["The slab was started in the crystal's magnetic order, and no other was tried at the face.", "The surface stress is rough: in our test on one face of a metal, it went from 0.8 to 1.9 N/m with the mesh and the thickness.", "The moments are sizes, for each element's outermost atoms, however deep those lie. Each is within a sphere whose radius is about 0.4 of its atom's shortest bond, so a change in that bond at the face changes the value by that alone.", "The cut breaks 11.8 Fe–O (1.87 to 2.10 Å) and 8.8 Ca–O (2.29 to 2.47 Å) bonds per nm², for the two new faces together.", "The slab's two sides differ, so its energy and stress are their means, and any pair of numbers is in the order of the terminations.", "The slab's atoms weren't shaken in DFT, so any distortion that orders the orbitals at the face may have been missed. In our tests with a U on six faces whose ions have a choice of orbitals, shaking lowered two surface energies, by 12 and 23%.", "The slab is bare and stoichiometric. A learned potential (PET-OMat) chose its cut and starting positions, from which r²SCAN relaxed it, with its middle held. A reconstruction may have been missed, and no other thickness was tried.", "The remaining notes are on the crystal's structure and ground state.", "A non-collinear magnetic order, of which none was calculated, may be lower.", "Without a U, r²SCAN can turn an insulating oxide or halide with moments into a metal.", "r²SCAN can give a metal moments that are too large, or that the real one lacks, and can choose the wrong order."], "caution": "Some of these results are doubtful; see the notes after them.", "values": {"mean_surface_energy_J_per_m2": 1.24, "work_function_eV": [4.55, 4.43], "mean_tensile_surface_stress_averaged_over_directions_N_per_m": 0.6, "outer_atoms_move_out_from_slab_middle_A": [{"Fe": -0.19, "O": 0.11}, {"O": {"least": -0.18, "greatest": 0.08}}], "moment_within_spheres_of_topmost_atoms_μB": [{"Fe": 3.08, "O": 0.03}, {"Fe": 3.58, "O": 0.43}], "their_moment_within_spheres_in_the_crystal_μB": [{"Fe": 3.57, "O": 0.06}, {"Fe": 3.8, "O": 0.22}]}, "structure": {"cell": {"a": 10.365, "b": 5.972, "c": 11.395, "beta": 98.68}, "sites": [["Ca", "4c", 0.0409, 0.0004, 0.7531], ["Ca", "4c", 0.207, 0.5, 0.7453], ["Fe", "2a", 0, 0.247, 0], ["Fe", "2a", 0, 0.7517, 0], ["Fe", "2b", 0, 0.6636, 0.5], ["Fe", "4c", 0.1287, 0.4993, 0.2701], ["Fe", "4c", 0.1675, 0.1677, 0.5003], ["Fe", "4c", 0.2485, 0.0045, 0.9915], ["O", "2b", 0, 0.994, 0.5], ["O", "4c", 0.0067, 0.6538, 0.6742], ["O", "4c", 0.0992, 0.5015, 0.1026], ["O", "4c", 0.1005, 0.9948, 0.0982], ["O", "4c", 0.1346, 0.2094, 0.3296], ["O", "4c", 0.1461, 0.2569, 0.9017], ["O", "4c", 0.1533, 0.7508, 0.9028], ["O", "4c", 0.1669, 0.5031, 0.5226], ["O", "4c", 0.2141, 0.1371, 0.671]], "relaxed_in": "r²SCAN", "starting_structure": "a calculated one from the Materials Project", "slab": {"atoms": 60, "thickness_A": 10.2, "surface_cell": {"a": 5.97, "b": 11.39, "gamma": 90.0}}}, "ground_state": {"method": "r²SCAN", "program": "dft", "energy_above_hull_meV_per_atom": 15, "magnetic_order": "ferrimagnetic", "kind_of_order_is_decided_in_this_method": false}, "notes_on_the_results": {"notes": ["Relaxing forms new Fe–O bonds of 1.93 Å in place of severed ones.", "In r²SCAN+U (U = 2.5 eV on Fe) the crystal has a gap of 0.34 eV. Here it's relaxed and cut without the U, which our slabs keep only for closed shells, or for magnets with a clear gap. The slab's d or f electrons may still have settled in other orbitals than the crystal's, which isn't checked directly.", "Another cut of this face gives 1.24 J/m², as the mean of its two sides.", "The remaining notes are on the crystal's structure and ground state.", "The magnetic order is undecided, since the lowest states are too close to rank with confidence.", "The ground state's Fermi level lies about 0.3 eV above a gap of about 0.7 eV, with 1 electron between them for every 30 atoms."]}, "run_times": {"this_property": ["The learned potential PET-OMat, first guess at the structure, which DFT may not use (30 atoms): 11 s on 4 vCPUs (AMD EPYC).", "The learned potential PET-OMat, screening and relaxations of candidate slabs, 5 runs: from 72 s (at most 96 atoms, 1 face) to 5.3 min (at most 96 atoms, 11 faces) on 16 vCPUs (AMD EPYC), summing to 13 min.", "r²SCAN relaxation in a fixed cell, 5 runs (spin-polarised, cell with vacuum): from 4.0 min (60 atoms, 28 k-points, 6 steps) to 11 min (60 atoms, 28 k-points, 7 steps) on 16 vCPUs, summing to 37 min.", "r²SCAN single point, 8 runs (spin-polarised): from 3.6 min (30 atoms, 100 k-points, cell with vacuum) to 13 min (60 atoms, 50 k-points, cell with vacuum) on 16 vCPUs, summing to 58 min.", "Together these used 29 vCPU-hours.", "These runs were for 5 cuts of its faces together."]}}